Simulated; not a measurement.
{"formula": "Sc(TeO3)F", "space_group": "Pnna", "property": "relaxed structure and formation energy", "method": {"name": "r²SCAN", "program": "dft", "known_error": "On oxides and halides in our tests, it missed measured formation enthalpies by 0.07 eV per atom and volumes by 1% on average. Its competing phases and elements may have used any of our builds. Put on one zero, their energies agreed within 0.13 meV per atom in nine of ten, but about one magnetic run in fifty ended in another state."}, "notes": ["A learned potential took the relaxation's first steps, and DFT finished it. No distortion of lower symmetry was looked for, except any that an order of spins or orbitals brings, so the crystal may be unstable against one.", "The values with spin–orbit coupling rest on a further run, with no atom moved. All the others leave it out.", "The hull is built from a list of measured and predicted phases of these elements, in the same method. Most of those were relaxed by a learned potential and then loosely by DFT, which in a few left the potential's cell as it was.", "In our tests the cohesive energies of 22 transition metals missed by 0.4 eV per atom on average, and a compound carries its elements' errors in proportion.", "A label such as Sc1 counts that element's sites, in the structure's order.", "The formation energy is relative to hcp Sc (ferromagnetic in r²SCAN, unlike the real metal; the moments lower that metal by about 40 meV per Sc atom), trigonal Te, O₂ molecules and F₂ molecules.", "Our list of phases has no other structure of this formula, so none was compared.", "The gap in r²SCAN is typically 20 to 30% too narrow, by our tests."], "structure": {"cell": {"a": 5.796, "b": 22.125, "c": 5.538}, "sites": [["Sc", "4c", 0.25, 0, 0.1776], ["Sc", "4d", 0.072, 0.25, 0.25], ["Te", "8e", 0.2067, 0.6076, 0.8046], ["O", "8e", 0.0455, 0.1606, 0.3508], ["O", "8e", 0.0561, 0.5505, 0.5948], ["O", "8e", 0.1367, 0.5608, 0.0749], ["F", "8e", 0.1849, 0.7315, 0.5019]], "relaxed_in": "r²SCAN", "before_relaxation": {"source": "a measured one from the Crystallography Open Database", "space_group": "Pnna", "cell": {"a": 5.774, "b": 22.062, "c": 5.5}, "sites": [["Sc", "4c", 0.25, 0, 0.1788], ["Sc", "4d", 0.069, 0.25, 0.25], ["Te", "8e", 0.2046, 0.6074, 0.8041], ["O", "8e", 0.0468, 0.1602, 0.3472], ["O", "8e", 0.0563, 0.5505, 0.5931], ["O", "8e", 0.1338, 0.5607, 0.0742], ["F", "8e", 0.1863, 0.7322, 0.5018]]}}, "values": {"formation_energy_eV_per_atom": -2.595, "energy_above_hull_meV_per_atom": 0, "cohesive_energy_eV_per_atom": 5.21, "band_gap_eV": 3.74, "gap_is_direct": false, "least_direct_gap_eV": 3.9, "density_g_per_cm3": 4.48, "volume_Å3_per_atom": 14.79, "magnetic_order": "none", "formation_energy_with_spin_orbit_eV_per_atom": -2.586, "band_gap_with_spin_orbit_eV": 3.72, "least_direct_gap_with_spin_orbit_eV": 3.87, "dimensions_of_bonding": 3, "is_polar": false, "nearest_neighbours_Å": {"Te–O": 1.86, "Sc–F": 2.02, "Sc–O": 2.03}, "neighbours": {"Sc1": "6 O (2 at 2.03, 2 at 2.15 and 2 at 2.19 Å) [ScO₆ octahedron, angles 72 to 103°]", "Sc2": "4 F (2 at 2.02 and 2 at 2.07 Å) and 2 O at 2.06 Å [ScF₄O₂ octahedron, angles 86 to 93°]", "Te": "3 O (1 at 1.86, 1 at 1.89 and 1 at 1.93 Å) [TeO₃ trigonal pyramid]", "O1 and O3": "1 Te at 1.86 to 1.89 Å and 1 Sc at 2.03 to 2.06 Å (Te–O–Sc 128 to 147°)", "O2": "1 Te at 1.93 Å and 2 Sc at 2.15 and 2.19 Å", "F": "2 Sc at 2.02 and 2.07 Å (157° apart)"}, "shortest_distances_of_other_pairs_Å": {"Sc–Sc": 3.5}, "lowest_mixture_of_other_formulas": [{"formula": "Sc2Te5O13", "space_group": "P-1", "share_of_atoms": 0.667, "formation_energy_eV_per_atom": -1.791, "structure_is_from": "the Materials Project"}, {"formula": "ScOF", "space_group": "P2_1/c", "share_of_atoms": 0.2, "formation_energy_eV_per_atom": -4.077, "structure_is_from": "the Materials Project"}, {"formula": "ScF3", "space_group": "Pm-3m", "share_of_atoms": 0.133, "formation_energy_eV_per_atom": -4.256, "structure_is_from": "the Materials Project"}], "energy_above_that_mixture_meV_per_atom": -18}, "measured": ["Measured at an unlisted temperature: a = 5.774 Å, b = 22.062 Å and c = 5.500 Å (Acta Crystallographica C, 2008; COD 2016693). The relaxed volume is 1.4% larger. In the measured cell, the relaxed fractional coordinates put every atom within 0.03 Å of its measured place.", "Measured: volume 14.60 Å³/atom (293 K, diffraction)."], "notes_on_the_results": {"notes": ["Through its 6 O, Sc1 shares edges with 2 Sc, and corners with 6 Te. Through its 2 O and 4 F, Sc2 shares corners with 4 Sc (Sc–F–Sc 157°) and 2 Te. Through its 3 O, Te shares corners with 4 Sc.", "The relaxed crystal is itself among the listed phases, one from the Materials Project, and the Materials Project or the COD lists a sample in its space group.", "No moments survive from a start with parallel spins.", "The band gap is indirect, from the zone-boundary point k = (0, 0.5, 0.5) to Γ. The least direct gap lies at Γ. Here k is in the reciprocal axes of the conventional cell."]}, "run_times": {"relaxation_and_ground_state": ["The learned potential PET-MAD, first guess at the structure, which DFT may not use (48 atoms): 18 s on 4 vCPUs (AMD EPYC).", "r²SCAN single point, 2 runs (48 atoms): 18 s (18 k-points, spin-polarised) and 18 s (60 k-points) on 16 vCPUs (AMD EPYC).", "r²SCAN single point (48 atoms, 12 k-points): 16 s on 4 vCPUs (AMD EPYC).", "r²SCAN relaxation (48 atoms, 18 k-points, 7 steps): 27 s on 16 vCPUs (AMD EPYC).", "r²SCAN single point with band energies, 3 runs (48 atoms, 18 k-points): from 13 s (bands at 7 k-points) to 29 s (bands at 48 k-points) on 16 vCPUs (AMD EPYC), summing to 64 s.", "r²SCAN+SOC single point with band energies (48 atoms, 12 k-points, bands at 14 k-points): 81 s on 16 vCPUs (Intel Xeon).", "Together these used 58 vCPU-minutes."]}}